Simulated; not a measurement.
{"formula": "LiTcO4·3H2O", "space_group": "P6_3mc", "property": "electric field gradients and quadrupole couplings", "method": {"name": "r²SCAN+rVV10", "program": "dft", "known_error": "In our tests on 74 crystals, 83 quadrupole couplings of various elements lay typically 10% from the measured ones, and within 25% four times in five, though small ones can be far off."}, "notes": ["The gradients are for atoms at rest. Vzz is the tensor's principal value of largest size. A coupling is the size of eQVzz/h, for the isotope's tabulated quadrupole moment Q (Stone, IAEA, INDC(NDS)-0833, 2021). A site's number counts its element's sites in the structure's order.", "Our tests had no ²H. Where water or a CH₃, NH₃ or NH₄ group turns, a measured coupling is an average, and can be far smaller.", "The remaining notes are on the crystal's structure and ground state.", "The gap in r²SCAN+rVV10 is typically 20 to 30% too narrow, by our tests."], "structure": {"cell": {"a": 7.782, "c": 5.3}, "sites": [["Li", "2a", 0, 0, 0], ["Tc", "2b", "1/3", "2/3", 0.2021], ["O", "2b", "1/3", "2/3", 0.8808], ["O", "6c", 0.1216, 0.8784, 0.7498], ["O", "6c", 0.454, 0.546, 0.3062], ["H", "12d", 0.0667, 0.3314, 0.7543]], "relaxed_in": "r²SCAN+rVV10", "starting_structure": "a calculated one from the Materials Project"}, "values": {"sites": {"Li": {"Vzz_1e21_V_per_m2": 0.034, "asymmetry": 0.0, "Vzz_axis": "along c", "isotope": "7Li", "quadrupole_coupling_size_MHz": 0.033, "highest_NQR_line_MHz": 0.016}, "Tc": {"Vzz_1e21_V_per_m2": 0.69, "asymmetry": 0.0, "isotope": "99Tc", "quadrupole_coupling_size_MHz": 2.15, "highest_NQR_line_MHz": 0.359}, "O1": {"Vzz_1e21_V_per_m2": 2.99, "asymmetry": 0.0, "isotope": "17O", "quadrupole_coupling_size_MHz": 1.85, "highest_NQR_line_MHz": 0.556}, "O2": {"Vzz_1e21_V_per_m2": -14.3, "asymmetry": 0.79, "isotope": "17O", "quadrupole_coupling_size_MHz": 8.83, "highest_NQR_line_MHz": 2.42}, "O3": {"Vzz_1e21_V_per_m2": 3.34, "asymmetry": 0.34, "isotope": "17O", "quadrupole_coupling_size_MHz": 2.07, "highest_NQR_line_MHz": 0.608}, "H": {"Vzz_1e21_V_per_m2": 3.8, "asymmetry": 0.12, "isotope": "2H", "quadrupole_coupling_size_MHz": 0.262, "highest_NQR_line_MHz": 0.205}}}, "ground_state": {"method": "r²SCAN+rVV10", "program": "dft", "energy_above_hull_meV_per_atom": 0, "magnetic_order": "none"}, "run_times": {"this_property": ["r²SCAN+rVV10 single point with electric field gradients (30 atoms, 175 k-points): 15 s on 16 vCPUs (AMD EPYC)."]}}